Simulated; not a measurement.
{"formula": "Ba4Pt2Au5", "space_group": "P2/m", "property": "electric field gradients and quadrupole couplings", "method": {"name": "r²SCAN", "program": "dft", "known_error": "These runs use's own PAW data, which differ from the ground state's."}, "notes": ["The gradients are for atoms at rest. Vzz is the tensor's principal value of largest size. A coupling is the size of eQVzz/h, for the isotope's tabulated quadrupole moment Q (Stone, IAEA, INDC(NDS)-0833, 2021). A site's number counts its element's sites in the structure's order.", "Spin–orbit coupling is left out, which can move the gradients at and beside Pt and Au. In our tests it moved some heavy elements' by next to nothing, and Bi's in Bi₂Se₃ by over half.", "We haven't compared a gradient at Pt with measurement, so the known error doesn't cover it."], "caution": "Some of these results are doubtful; see the notes after them.", "values": {"sites": {"Ba1": {"Vzz_1e21_V_per_m2": -7.5, "asymmetry": 0.68, "isotope": "137Ba", "quadrupole_coupling_size_MHz": 42.8, "highest_NQR_line_MHz": 23.0}, "Ba2": {"Vzz_1e21_V_per_m2": 9.4, "asymmetry": 0.69, "isotope": "137Ba", "quadrupole_coupling_size_MHz": 53.6, "highest_NQR_line_MHz": 28.9}, "Pt": {"Vzz_1e21_V_per_m2": 24.1, "asymmetry": 0.35}, "Au1": {"Vzz_1e21_V_per_m2": -40.9, "asymmetry": 0.36, "Vzz_axis": "towards a neighbouring Au", "isotope": "197Au", "quadrupole_coupling_size_MHz": 541, "highest_NQR_line_MHz": 276}, "Au2": {"Vzz_1e21_V_per_m2": 26.7, "asymmetry": 0.74, "Vzz_axis": "along b", "isotope": "197Au", "quadrupole_coupling_size_MHz": 353, "highest_NQR_line_MHz": 192}, "Au3": {"Vzz_1e21_V_per_m2": -42.7, "asymmetry": 0.38, "Vzz_axis": "towards a neighbouring Au", "isotope": "197Au", "quadrupole_coupling_size_MHz": 564, "highest_NQR_line_MHz": 289}}}, "structure": {"cell": {"a": 7.705, "b": 4.381, "c": 9.397, "beta": 93.62}, "sites": [["Ba", "2m", 0.247, 0, 0.3859], ["Ba", "2m", 0.2852, 0, 0.8576], ["Pt", "2n", 0.4506, 0.5, 0.6324], ["Au", "1b", 0, 0.5, 0], ["Au", "2n", 0.0927, 0.5, 0.6326], ["Au", "2n", 0.3314, 0.5, 0.1301]], "relaxed_in": "r²SCAN", "starting_structure": "a calculated one from the Alexandria database"}, "ground_state": {"method": "r²SCAN", "program": "dft", "energy_above_hull_meV_per_atom": 68, "magnetic_order": "none"}, "notes_on_the_results": {"notes": ["By Löwdin's projections in the DFT code, Au1's d orbitals hold 9.75 electrons, and dxy + dx²−y² − (dxz + dyz)/2 − dz² is +0.05, with z along the axis of Vzz; Au2's d orbitals hold 9.73 electrons, and dxy + dx²−y² − (dxz + dyz)/2 − dz² is 0.00, with z along the axis of Vzz; Au3's d orbitals hold 9.71 electrons, and dxy + dx²−y² − (dxz + dyz)/2 − dz² is +0.06, with z along the axis of Vzz. These counts move charge from anions to cations, so they compare only between sites with like neighbours, and to about 0.03 electron. A positive imbalance makes Vzz more positive, but uneven p orbitals, which aren't counted, often outweigh it.", "The gradient at Pt is what is left of large parts that cancel.", "The gradient at Au1, Au2 and Au3 is less sure than the known error says. Those of linear gold(I) were 11 to 38% too small, and those of square-planar gold(III) up to 1.9 mm/s off, most of all where the measured one is near zero.", "At Ba1, Ba2 and Pt, a coarser mesh of k-points may change the gradient by up to a quarter, or by 0.04 × 10²¹ V/m² where it is small."]}, "run_times": {"this_property": ["r²SCAN single point with electric field gradients (11 atoms, 600 k-points): 24 s on 16 vCPUs (Intel Xeon).", "r²SCAN single point with electric field gradients on a coarser k-mesh as a check (11 atoms, 280 k-points): 50 s on 4 vCPUs (Intel Xeon).", "r²SCAN single point (11 atoms, 280 k-points): 18 s on 16 vCPUs (AMD EPYC).", "Together these used 15 vCPU-minutes."]}}